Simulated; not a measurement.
{"formula": "C12H12O3SeW", "space_group": "P-1", "property": "orbital make-up of the electronic states", "method": {"name": "r²SCAN+rVV10, with Löwdin's projections of the states", "program": "our DFT code", "known_error": "In our tests on 61 crystals, our DFT code and VASP agreed within 0.05 eV on a centre and 1 point on a share nine times in ten, but another choice of orbitals often changes a share by 10 to 60% of itself, and typically moves a centre by 0.1 eV, or by 0.3 for an early metal's d and 0.7 for a metal's p."}, "notes": ["Our DFT code projects the states on free atoms' orbitals, made orthogonal by Löwdin's method, and our own script averages over energy, so counts and shares are approximate.", "A shell's centre is the mean energy of the middle 80% of its filled states, over all its element's atoms, and its marks are the means around their 10% and 90% points. Its count includes its share of the bonds, so a formally empty shell has one too.", "What a shell has below the lowest energy that is counted, as in the 2s bands of N, O and F, is left out, so its count can be short.", "Energies are from the valence-band top, and states are counted down to −12 eV. A shell may have gaps between its marks, so its centre is a mean and needn't be a level. Weight in a distant band can pull a mark far out, and the centre too.", "The shares of the highest filled and the lowest empty state are means over any states that are degenerate with them. Those within 0.3 eV can differ, since a flatter band nearby can outweigh that state.", "The rest of the states lies in shells that aren't named, such as most elements' outer s, or in no orbital, as between the atoms. Most metals' empty p shells aren't projected on, so their neighbours' counts and shares take in part of that weight.", "These states are calculated without spin–orbit coupling, which would split Se 4p and W 5d.", "The remaining notes are on the crystal's structure and ground state.", "In a crystal of molecules, the gap in r²SCAN+rVV10 was typically 35 to 45% narrower than by G₀W₀ in our tests."], "values": {"filled_shells": {"W 5d": {"electrons_per_atom": 4.7, "centre_eV": -3.15, "lower_mark_eV": -7.9, "upper_mark_eV": -0.7}, "H 1s": {"electrons_per_atom": 0.7, "centre_eV": -6.29, "lower_mark_eV": -9.6, "upper_mark_eV": -3.9}, "C 2p": {"electrons_per_atom": 2.7, "centre_eV": -5.54, "lower_mark_eV": -9.0, "upper_mark_eV": -2.1}, "O 2p": {"electrons_per_atom": 4.4, "centre_eV": -6.75, "lower_mark_eV": -9.5, "upper_mark_eV": -3.6}, "Se 4p": {"electrons_per_atom": 4.2, "centre_eV": -1.7, "lower_mark_eV": -5.0, "upper_mark_eV": 0.0}}, "shares_within_0.3_eV_of_the_valence_band_top_percent": {"Se 4p": 60, "C 2p": 15, "W 5d": 14, "O 2p": 7, "H 1s": 1, "the rest": 2}, "shares_within_0.3_eV_of_the_conduction_band_bottom_percent": {"C 2p": 43, "Se 4p": 18, "O 2p": 16, "W 5d": 14, "H 1s": 1, "the rest": 8}, "shares_of_the_highest_filled_state_percent": {"Se 4p": 59, "C 2p": 15, "W 5d": 14, "O 2p": 9, "H 1s": 1, "the rest": 2}, "shares_of_the_lowest_empty_state_percent": {"C 2p": 43, "Se 4p": 17, "O 2p": 15, "W 5d": 14, "H 1s": 1, "the rest": 9}}, "structure": {"cell": {"a": 7.589, "b": 7.6, "c": 12.071, "alpha": 96.86, "beta": 105.52, "gamma": 108.98}, "sites": [["W", "2i", 0.1205, 0.1297, 0.2712], ["H", "2i", -0.0056, 0.6613, 0.9238], ["H", "2i", 0.0969, 0.4201, 0.454], ["H", "2i", 0.1586, 0.3939, 0.7094], ["H", "2i", 0.2444, 0.879, 0.6597], ["H", "2i", 0.2521, 0.5531, 0.291], ["H", "2i", 0.2957, 0.9298, 0.8919], ["H", "2i", 0.2746, 0.2185, 0.5903], ["H", "2i", 0.3133, 0.5173, 0.8553], ["H", "2i", 0.3231, 0.7202, 0.134], ["H", "2i", 0.3548, 0.5134, 0.0717], ["H", "2i", 0.512, 0.2628, 0.9484], ["H", "2i", 0.503, 0.1744, 0.6538], ["C", "2i", 0.0139, 0.6797, 0.8399], ["C", "2i", 0.034, 0.3623, 0.36], ["C", "2i", 0.1163, 0.4333, 0.2734], ["C", "2i", 0.1461, 0.795, 0.7], ["C", "2i", 0.1308, 0.9497, 0.3762], ["C", "2i", 0.1745, 0.8198, 0.823], ["C", "2i", 0.2499, 0.38, 0.7917], ["C", "2i", 0.2824, 0.0998, 0.1721], ["C", "2i", 0.3931, 0.2558, 0.382], ["C", "2i", 0.3941, 0.2305, 0.6678], ["C", "2i", 0.4044, 0.3095, 0.7755], ["C", "2i", 0.4309, 0.6656, 0.1153], ["O", "2i", 0.1347, 0.8475, 0.4397], ["O", "2i", 0.3779, 0.0906, 0.113], ["O", "2i", 0.4461, 0.6731, 0.5553], ["Se", "2i", 0.0744, 0.2174, 0.8675]], "relaxed_in": "r²SCAN+rVV10", "starting_structure": "a measured one from the Crystallography Open Database"}, "ground_state": {"method": "r²SCAN+rVV10", "program": "our DFT code", "energy_above_hull_meV_per_atom": 274, "magnetic_order": "none"}, "run_times": {"this_property": ["Our DFT code, r²SCAN+rVV10 single point with density of states (58 atoms, 48 k-points, 320-point k-mesh for the density of states): 3.9 min on 16 vCPUs (Intel Xeon)."]}}